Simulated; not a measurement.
{"formula": "Fe2Ga2S5", "space_group": "P6_3/mmc", "property": "electronic permittivity and Born charges", "method": {"name": "HSE06 perturbation theory, with the ions held, on the structure from r²SCAN+rVV10", "program": "dft", "known_error": "In our tests of HSE06 on 15 magnetic insulators, beside four in which it gave no value or didn't finish, the electronic permittivity was typically 6% from the measured one, and no crystal's mean error was much over 10%, except in two compounds of Eu, whose values were 20 and 51% too high, but no tested crystal was made of layers or chains."}, "notes": ["HSE06, or a U, can also open a gap in a crystal that is really a metal, and an insulator's response then doesn't apply to it.", "The remaining notes are on the crystal's structure and ground state.", "Without a U, r²SCAN+rVV10 can turn an insulating sulfide or selenide with moments into a metal, as r²SCAN did GaV₄S₈ in our tests, though most such metals had no gap in HSE06 either.", "r²SCAN+rVV10 can give a metal moments that are too large, or that the real one lacks, and can choose the wrong order."], "caution": "Some of these results are doubtful; see the notes after them.", "structure": {"cell": {"a": 3.638, "c": 29.57}, "sites": [["Fe", "4e", 0, 0, 0.2063], ["Ga", "4f", "1/3", "2/3", 0.5881], ["S", "2c", "1/3", "2/3", 0.25], ["S", "4f", "1/3", "2/3", 0.0537], ["S", "4f", "1/3", "2/3", 0.6624]], "relaxed_in": "r²SCAN+rVV10", "starting_structure": "a calculated one from the Materials Project"}, "values": {"electronic_permittivity": null, "refractive_index": null, "principal_refractive_indices": null, "birefringence": null, "reflectance_below_the_gap": null, "electronic_polarisability_Å3_per_formula_unit": null, "electronic_permittivity_tensor": null, "born_charges_e": null}, "ground_state": {"method": "r²SCAN+rVV10", "program": "dft", "energy_above_hull_meV_per_atom": 41, "magnetic_order": "antiferromagnetic", "kind_of_order_is_decided_in_this_method": false}, "notes_on_the_results": {"notes": ["No permittivity is given. In HSE06 this magnet came out with no gap, or almost none. Its states weren't searched in that functional, so that needn't be the lowest.", "The crystal has no gap in r²SCAN+rVV10, and a separate run found one of 1.32 eV in HSE06. That gap is from a start with the d or f orbitals filled another way, which ends 72 meV per atom below the usual start, with no atom moved. A run from such a start needn't keep the magnetic order.", "The remaining notes are on the crystal's structure and ground state.", "The magnetic order is undecided, since the states that were compared may fill their orbitals differently.", "In its magnetic order, a distortion strains the crystal by up to 0.9% and shifts atoms by up to 0.10 Å, which is averaged out in the structure that is given."]}, "run_times": {"this_property": ["HSE06 single point (36 atoms, 18 k-points, spin-polarised): 31 min on 16 vCPUs (AMD EPYC)."]}}